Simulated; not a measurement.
{"formula": "V4O3F9", "space_group": "P1", "property": "effective masses", "method": {"name": "r²SCAN+U without spin–orbit coupling or phonons, as the bare bands' conductivity masses, averaged over each edge's carriers at 300 K", "program": "The DFT code and BoltzTraP2 26.3.1"}, "notes": ["A carrier's mass is the harmonic mean over directions.", "The distance to the next band is the least at one k-point, among the states within 0.1 eV of the edge.", "A density-of-states mass is that of one band with both spins which would hold as many carriers.", "The moments are held in their order, which a real crystal may have lost at 300 K. Another order, even of nearly the same energy, can halve or double a heavy mass.", "Values are capped at 50 mₑ. A heavier mass is only rough, and the interpolation's noise can make it far too light.", "These masses can depend strongly on the U, and with the same U two codes differed by a quarter in one of our tests. Real carriers in such a crystal may hop as small polarons, which are left out.", "Coordinates of k are in the reciprocal axes of the conventional cell.", "The remaining notes are on the crystal's structure and ground state.", "In our tests on five chlorides and bromides, the gap in r²SCAN with a U was up to 1.5 eV too narrow. We have tested no fluoride, whose gap may be several eV too narrow.", "r²SCAN+U can choose the wrong magnetic order, or give one to a crystal that really has none."], "caution": "Some of these results are doubtful; see the notes after them.", "structure": {"cell": {"a": 5.133, "b": 5.284, "c": 17.05, "alpha": 83.16, "beta": 81.38, "gamma": 61.2}, "sites": [["V", "1a", 0, 0, 0], ["V", "1a", 0.0985, 0.1162, 0.6219], ["V", "1a", 0.2347, 0.2981, 0.2486], ["V", "1a", 0.3578, 0.4171, 0.8783], ["V", "1a", 0.4715, 0.5254, 0.5003], ["V", "1a", 0.5667, 0.6566, 0.1251], ["V", "1a", 0.7471, 0.7857, 0.7478], ["V", "1a", 0.8443, 0.9311, 0.3798], ["O", "1a", 0.1942, 0.8552, 0.5629], ["O", "1a", 0.2524, 0.8364, 0.084], ["O", "1a", 0.2576, 0.6934, 0.9338], ["O", "1a", 0.4224, 0.4714, 0.2107], ["O", "1a", 0.7502, 0.1956, 0.437], ["O", "1a", 0.9267, 0.9678, 0.7109], ["F", "1a", -0.0015, 0.449, 0.6877], ["F", "1a", 0.0144, 0.0659, 0.2877], ["F", "1a", 0.2102, 0.2149, 0.9613], ["F", "1a", 0.2443, 0.682, 0.4107], ["F", "1a", 0.2467, 0.3295, 0.5409], ["F", "1a", 0.4481, 0.0782, 0.816], ["F", "1a", 0.4568, 0.1038, 0.3388], ["F", "1a", 0.4773, 0.9395, 0.6654], ["F", "1a", 0.5097, 0.9498, 0.192], ["F", "1a", 0.5175, 0.56, 0.7861], ["F", "1a", 0.6995, 0.72, 0.4612], ["F", "1a", 0.7008, 0.3673, 0.5892], ["F", "1a", 0.7122, 0.3201, 0.0615], ["F", "1a", 0.7497, 0.1788, 0.9094], ["F", "1a", 0.7809, 0.7983, 0.0407], ["F", "1a", 0.9366, 0.5914, 0.3156], ["F", "1a", 0.9699, 0.5861, 0.8366], ["F", "1a", 0.971, 0.432, 0.1664]], "relaxed_in": "r²SCAN+U (U = 1 eV on V)", "starting_structure": "a calculated one from the Materials Project"}, "values": {"electron_mass_mₑ": 5.5, "electron_masses_by_direction_mₑ": {"along b": 1.9, "at 5° from the normal to the bc plane": "over 50", "normal to the ab plane": "over 50"}, "electron_density_of_states_mass_mₑ": 4.2, "effective_density_of_conduction_states_at_300_K_per_cm3": 2.2e+20, "conduction_bottom_at": "Γ", "distance_to_the_next_conduction_band_of_its_spin_eV": 0.27, "distance_to_the_conduction_bottom_of_the_other_spin_eV": 1.05, "hole_mass_mₑ": 5.8, "hole_masses_by_direction_mₑ": {"at 4° from [1−10]": 2.1, "at 6° from [110]": 19, "normal to the ab plane": "over 50"}, "hole_density_of_states_mass_mₑ": 6.2, "effective_density_of_valence_states_at_300_K_per_cm3": 3.9e+20, "valence_top_at": "near k = (0.21, −0.3, 0.45)", "distance_to_the_next_valence_band_of_its_spin_eV": 0.0, "distance_to_the_valence_top_of_the_other_spin_eV": 2.55}, "ground_state": {"method": "r²SCAN+U", "program": "dft", "energy_above_hull_meV_per_atom": 2, "magnetic_order": "ferromagnetic", "kind_of_order_is_decided_in_this_method": false}, "notes_on_the_results": {"notes": ["Electrons, whose edge lies at Γ: 1.91 mₑ along b, 57 at 5° from the normal to the bc plane and 2100 normal to the ab plane, with a harmonic mean of 5.54. Their density-of-states mass, that of one band with both spins which would hold as many carriers as all their valleys do, is 4.24 mₑ. At the edge's own wavevector, the next band of its spin lies 0.36 eV higher. Among the states within 0.1 eV of the edge, that vertical distance falls to about 0.27 eV. The other spin's edge lies about 1.05 eV higher.", "Holes, whose edge lies at a point near k = (0.21, −0.3, 0.45): 2.14 mₑ at 4° from [1−10], 19.0 at 6° from [110] and over 4000 normal to the ab plane, with a harmonic mean of 5.77. Their density-of-states mass, that of one band with both spins which would hold as many carriers as all their valleys do, is 6.24 mₑ. At the edge's own wavevector, the next band of its spin lies 0.18 eV lower. Among the states within 0.1 eV of the edge, that vertical distance falls to zero. The other spin's edge lies about 2.55 eV lower.", "HSE06 puts the conduction bottom at zone-boundary point k = (0, 0, 0.5), so the electrons' masses may differ from these.", "HSE06 puts the valence top at zone-boundary point k = (0, 0.5, 0.5), so the holes' masses may differ from these.", "The gap of these bands, 0.96 eV, is well under HSE06's, 2.22, but HSE06 can overstate the gaps of such compounds, so either may be the nearer.", "The remaining notes are on the crystal's structure and ground state.", "The magnetic order is undecided, since the lowest states are too close to rank with confidence."], "on_the_method": {"known_error": "We have no test on magnets or on bands as narrow as its electrons' and holes', whose masses depend strongly on the functional and the U, and whose real carriers often hop as small polarons."}}, "run_times": {"this_property": ["r²SCAN+U single point with band energies, 6 runs (32 atoms, 112 k-points, spin-polarised): from 1.8 min (bands at 68 k-points) to 8.0 min (bands at 304 k-points) on 16 vCPUs, summing to 27 min.", "BoltzTraP2, band interpolation and Boltzmann transport (32 atoms, 10 bands, 527 irreducible k-points): 7 s on 4 vCPUs (Intel Xeon).", "Together these used 7.1 vCPU-hours."]}}